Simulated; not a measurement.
{"formula": "Mo2TeSe3", "space_group": "P3m1", "property": "refractive index and optical absorption", "method": {"name": "r²SCAN+rVV10 by independent particles, moved to HSE06's gap, without excitons, local fields, phonons or spin–orbit coupling", "program": "dft", "known_error": "In our tests on 54 crystals with direct gaps over 1.2 eV, it missed the refractive index measured below the gap by 3% on average, while Abbe numbers were about a quarter too high, and absorption near the edge was often only half the measured."}, "notes": ["Local fields would lower the index and the absorption most for light polarised perpendicular to its layers. In our tests on four layered semiconductors, that index less the one within the layers was 0.2 to 0.6 too high, so a large birefringence may be half the real one, and a small one many times too small or of the wrong sign. If p, d or f levels of Te form a band edge, spin–orbit coupling mixes them, which can brighten a weak or forbidden transition, though not one that parity forbids, and can shrink the spread between polarisations.", "The onsets share the error of HSE06's gap. In our tests on 150 semiconductors to which it gave 1 to 4 eV, HSE06 missed the measured gap by 0.3 eV on average, and was up to about 1 eV too narrow in ionic ones.", "The remaining notes are on the crystal's structure and ground state.", "Without spin–orbit coupling, a narrow gap in r²SCAN+rVV10 of a compound of Sb, Te, Hg or Tl can be too wide as well as too narrow."], "caution": "Some of these results are doubtful; see the notes after them.", "values": {"refractive_index_at_long_wavelengths": 3.72, "electronic_permittivity": 13.9, "refractive_index_at_589_nm": 4.48, "refractive_index_at_589_nm_by_polarisation": {"across c": 4.87, "along c": 3.69}, "birefringence_at_long_wavelengths": 0.794, "birefringence_at_589_nm": 1.177, "abbe_number": null, "onset_of_direct_absorption_at_1_per_μm_eV": 1.69, "onset_above_band_gap_eV": 0.6, "onset_of_direct_absorption_at_10_per_μm_eV": 1.86, "direct_absorption_at_589_nm_per_μm": 22, "efficiency_of_an_ideal_solar_cell_0.5_μm_thick_by_direct_absorption_percent": 18.6}, "structure": {"cell": {"a": 3.362, "c": 13.361}, "sites": [["Mo", "1a", 0, 0, 0], ["Mo", "1b", "1/3", "2/3", 0.4839], ["Te", "1a", 0, 0, 0.6244], ["Se", "1a", 0, 0, 0.3624], ["Se", "1b", "1/3", "2/3", 0.1228], ["Se", "1b", "1/3", "2/3", 0.8774]], "relaxed_in": "r²SCAN+rVV10", "starting_structure": "a calculated one from the Materials Project"}, "ground_state": {"method": "r²SCAN+rVV10", "program": "dft", "energy_above_hull_meV_per_atom": 21, "magnetic_order": "none"}, "notes_on_the_results": {"notes": ["Every transition is moved up by 0.29 eV, which makes the least direct gap 1.35 eV, as in HSE06. The band gap in HSE06 is 1.09 eV, and without phonons nothing is absorbed between the two.", "The transition across r²SCAN+rVV10's least direct gap, at K, is weak: its Kane energy 2|p|²/m is 0.11 eV, as a mean over polarisations (0.17 across c and 0.00 along c). The first transition at that point whose mean Kane energy is 1 eV or more lies 0.37 eV higher.", "Direct absorption that is under 1 per μm, but can still matter in a thick piece, begins at the least direct gap of 1.35 eV.", "Some polarisation reaches 1 per μm at 1.68 eV, and at 1.95 eV all of them do, a spread of 0.27 eV. By axis, it is first reached at 1.68 eV across c and 1.95 eV along c.", "Up to 8 eV, the mean ε₂, smoothed, has peaks of 18 at 3.2 eV and 16 at 5.0 eV.", "Light of 589 nm lies above the direct gap, so the index there is the real part of a complex one, which we haven't tested and which can change fast with the wavelength. The mean index doesn't rise from 656 nm to 486, where it is 4.91 and 4.70, so it has no Abbe number.", "Sunlight (AM1.5G) offers 44.4 mA/cm² above the band gap of 1.09 eV, of which a film 500 nm thick on a mirror, with no reflection at its front, absorbs 25.7 by direct transitions. With only the radiative loss of a perfect absorber with that gap, a film's efficiency would be 18.6%.", "Spin–orbit coupling, which is left out, narrows the least direct gap by 0.16 eV, and may move the onsets by as much.", "The remaining notes are on the crystal's structure and ground state.", "Learned potentials relaxed some other structures of this formula and put them higher, and DFT didn't calculate them, so one may still be lower."]}, "run_times": {"this_property": ["HSE06 single point with band energies (6 atoms, 144 k-points, bands at 5 k-points): 39 s on 16 vCPUs (Intel Xeon).", "HSE06 single point (6 atoms, 144 k-points): 26 s on 16 vCPUs (AMD EPYC).", "r²SCAN+rVV10 single point with independent-particle optics, 2 runs (6 atoms, 324 k-points): 30 s (1 k-point for the optics, 20 empty bands) and 9.3 min (36 empty bands) on 4 vCPUs (AMD EPYC).", "Together these used 57 vCPU-minutes."]}}